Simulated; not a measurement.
{"formula": "TlMnFeCl6", "space_group": "P312", "property": "orbital make-up of the electronic states", "method": {"name": "r²SCAN+U+rVV10 (U = 1.7 eV on Mn and 2.5 eV on Fe), with Löwdin's projections of the states", "program": "our DFT code", "known_error": "In our tests on eleven compounds of Cr to Ni, VASP's U, which acts on other orbitals than our DFT code's, gave the d states 1 to 9 points more of the valence edge, in one made the lowest empty state another band's, and moved the d states' centre up by up to 0.4 eV and the anion's p down by up to 0.6 in the five where those were compared, while another choice of orbitals often changes a share by 10 to 60% of itself."}, "notes": ["Our DFT code projects the states on free atoms' orbitals, made orthogonal by Löwdin's method, and our own script averages over energy, so counts and shares are approximate.", "A shell's centre is the mean energy of the middle 80% of its filled states, over all its element's atoms, and its marks are the means around their 10% and 90% points. Its count includes its share of the bonds, so a formally empty shell has one too.", "Energies are from the valence-band top, and states are counted down to −12 eV, or −17 for Tl 6s, Tl 6p and Cl 3p. A shell may have gaps between its marks, so its centre is a mean and needn't be a level. Weight in a distant band can pull a mark far out, and the centre too.", "The U lowers the filled states of the shell that it acts on and raises the empty ones, so these figures depend on its size.", "The shares of the highest filled and the lowest empty state are means over any states that are degenerate with them. Those within 0.3 eV can differ, since a flatter band nearby can outweigh that state.", "The rest of the states lies in shells that aren't named, such as most elements' outer s, or in no orbital, as between the atoms. Most metals' empty p shells aren't projected on, so their neighbours' counts and shares take in part of that weight.", "These states are calculated without spin–orbit coupling, which would split Tl 6p.", "The remaining notes are on the crystal's structure and ground state.", "In our tests on five chlorides and bromides, the gap in r²SCAN with a U was up to 1.5 eV too narrow.", "r²SCAN+U+rVV10 can choose the wrong magnetic order, or give one to a crystal that really has none."], "structure": {"cell": {"a": 6.426, "c": 6.827}, "sites": [["Tl", "1a", 0, 0, 0], ["Mn", "1d", "1/3", "2/3", 0.5], ["Fe", "1f", "2/3", "1/3", 0.5], ["Cl", "6l", 0.3804, 0.0149, 0.2954]], "relaxed_in": "r²SCAN+U+rVV10 (U = 1.7 eV on Mn and 2.5 eV on Fe)", "starting_structure": "a calculated one from the Alexandria database"}, "values": {"filled_shells": {"Tl 6s": {"electrons_per_atom": 2.0, "centre_eV": -3.17, "lower_mark_eV": -5.2, "upper_mark_eV": -0.7}, "Tl 6p": {"electrons_per_atom": 0.7, "centre_eV": null, "lower_mark_eV": null, "upper_mark_eV": -1.6}, "Mn 3d": {"electrons_per_atom": 5.2, "centre_eV": -2.92, "lower_mark_eV": -4.3, "upper_mark_eV": -0.7}, "Fe 3d": {"electrons_per_atom": 5.8, "centre_eV": -6.68, "lower_mark_eV": -7.2, "upper_mark_eV": -2.7}, "Cl 3p": {"electrons_per_atom": 5.5, "centre_eV": -2.61, "lower_mark_eV": -4.5, "upper_mark_eV": -1.2}}, "shares_within_0.3_eV_of_the_valence_band_top_percent": {"Cl 3p": 63, "Mn 3d": 25, "Tl 6s": 9, "Fe 3d": 1, "Tl 6p": 1, "the rest": 1}, "shares_within_0.3_eV_of_the_conduction_band_bottom_percent": {"Fe 3d": 82, "Cl 3p": 14, "Tl 6p": 1, "the rest": 2}, "shares_of_the_highest_filled_state_percent": {"Cl 3p": 64, "Mn 3d": 20, "Tl 6s": 14, "Fe 3d": 1, "the rest": 1}, "shares_of_the_lowest_empty_state_percent": {"Fe 3d": 91, "Cl 3p": 6, "Tl 6p": 1, "the rest": 2}}, "ground_state": {"method": "r²SCAN+U+rVV10", "program": "our DFT code", "energy_above_hull_meV_per_atom": 24, "magnetic_order": "antiferromagnetic"}, "notes_on_the_results": {"notes": ["Part of Tl 6p lies far down, among the s bands, which pull its lower mark down to −15.1 eV, and can pull its centre too, which comes out at −5.92 eV, so neither is given as a value.", "The remaining notes are on the crystal's structure and ground state.", "The crystal's relaxation began in space group C2 with 9 atoms in the primitive cell, and ended within 0.03 Å of the higher symmetry of space group P312."]}, "run_times": {"this_property": ["Our DFT code, r²SCAN+U+rVV10 single point with density of states (18 atoms, 75 k-points, 400-point k-mesh for the density of states, spin-polarised): 3.2 min on 16 vCPUs (Intel Xeon)."]}}